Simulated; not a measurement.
{"formula": "NbWPt14", "space_group": "P4/mmm", "property": "electric field gradients and quadrupole couplings", "method": {"name": "r²SCAN", "program": "dft", "known_error": "In our tests on 74 crystals, 83 quadrupole couplings of various elements lay typically 10% from the measured ones, and within 25% four times in five, though small ones can be far off."}, "notes": ["Spin–orbit coupling is left out, which can move the gradients at and beside W and Pt. In our tests it moved some heavy elements' by next to nothing, and Bi's in Bi₂Se₃ by over half."], "caution": "Some of these results are doubtful; see the notes after them.", "structure": {"cell": {"a": 5.575, "c": 7.919}, "sites": [["Nb", "1a", 0, 0, 0], ["W", "1c", 0.5, 0.5, 0], ["Pt", "1b", 0, 0, 0.5], ["Pt", "1d", 0.5, 0.5, 0.5], ["Pt", "2e", 0, 0.5, 0.5], ["Pt", "2f", 0, 0.5, 0], ["Pt", "8r", 0.2514, 0.2514, 0.241]], "relaxed_in": "r²SCAN", "starting_structure": "a calculated one from the Alexandria database"}, "values": {"sites": null}, "ground_state": {"method": "r²SCAN", "program": "dft", "energy_above_hull_meV_per_atom": 41, "magnetic_order": "none"}, "notes_on_the_results": {"notes": ["The gradients are for atoms at rest. Vzz is the tensor's principal value of largest size, in 10²¹ V/m², and η its asymmetry. A site's number counts its element's sites in the structure's order. None is given as a value, since a gradient at Pt didn't settle.", "The gradient at Pt1 didn't settle, since its Vzz of about −0.55 changes by 0.47 on a coarser mesh of k-points.", "The gradient at Pt2 didn't settle, since its Vzz of about −0.79 changes by 0.51 on a coarser mesh of k-points.", "At Pt3, Vzz = +2.02 along c and η = 0.53. A coarser mesh of k-points changes it by 22%.", "At Pt4, Vzz = −8.92 along c and η = 0.82.", "At Pt5, Vzz = −2.94 at right angles to c and η = 0.20.", "By Löwdin's projections, Pt3's d orbitals hold 8.95 electrons, and dxy + dx²−y² − (dxz + dyz)/2 − dz² is −0.02, with z along the axis of Vzz; Pt4's d orbitals hold 8.91 electrons, and dxy + dx²−y² − (dxz + dyz)/2 − dz² is −0.05, with z along the axis of Vzz; Pt5's d orbitals hold 8.93 electrons, and dxy + dx²−y² − (dxz + dyz)/2 − dz² is −0.02, with z along the axis of Vzz. These counts move charge from anions to cations, so they compare only between sites with like neighbours, and to about 0.03 electron. A positive imbalance makes Vzz more positive, but uneven p orbitals, which aren't counted, often outweigh it.", "Vzz at other sites: Nb −1.70, W −1.50.", "At another element's site that isn't called unsure, a coarser mesh of k-points may change the gradient by up to a quarter, or by 0.04 × 10²¹ V/m² where it is small."]}, "run_times": {"this_property": ["r²SCAN single point with electric field gradients (16 atoms, 768 k-points, 800 eV cutoff): 75 s on 16 vCPUs (Intel Xeon).", "r²SCAN single point with electric field gradients (16 atoms, 392 k-points, 800 eV cutoff): 3.5 min on 4 vCPUs (Intel Xeon).", "r²SCAN single point (16 atoms, 864 k-points): 45 s on 16 vCPUs (Intel Xeon).", "Together these used 46 vCPU-minutes."]}}